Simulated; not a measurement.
{"formula": "BaNi2Cu", "space_group": "R3m", "property": "magnetic ordering temperature, exchange couplings and magnons", "method": {"name": "r²SCAN linear response, with a classical Monte Carlo", "program": "The DFT code and UppASD 6.0.2"}, "notes": ["The spins are turned slightly, with all the electrons free to relax, and the energy is mapped on E = −Σ J e·e over pairs of unit vectors, so a positive J favours parallel spins.", "The Curie–Weiss temperature is much rougher than an ordering temperature, and can have the wrong sign where couplings compete.", "A coupling's neighbours are the number of such pairs that an atom of its first site has, on average.", "An element's sites are numbered as they come in the structure."], "caution": "Some of these results are doubtful; see the notes after them.", "values": {"curie_temperature_K": 93, "mean_field_temperature_K": 186, "curie_weiss_temperature_K": 185, "model_keeps_the_order": true, "magnon_bandwidth_meV": 525, "mean_spins_with_what_they_induce_μB": {"Ni1": 0.28, "Ni2": 0.33}, "chief_couplings": [{"pair": "Ni1–Ni2", "distance_Å": 2.39, "neighbours": 3, "J_meV": 12.1}, {"pair": "Ni1–Ni2", "distance_Å": 4.78, "neighbours": 3, "J_meV": -0.47}, {"pair": "Ni1–Ni2", "distance_Å": 6.32, "neighbours": 6, "J_meV": 0.7}, {"pair": "Ni1–Ni1", "distance_Å": 4.13, "neighbours": 6, "J_meV": 1.5}, {"pair": "Ni1–Ni1", "distance_Å": 7.16, "neighbours": 6, "J_meV": -0.4}, {"pair": "Ni2–Ni2", "distance_Å": 4.13, "neighbours": 6, "J_meV": 2.3}, {"pair": "Ni2–Ni2", "distance_Å": 7.19, "neighbours": 6, "J_meV": -0.14}]}, "structure": {"cell": {"a": 4.133, "c": 16.121}, "sites": [["Ba", "3a", 0, 0, 0], ["Ni", "3a", 0, 0, 0.1816], ["Ni", "3a", 0, 0, 0.5046], ["Cu", "3a", 0, 0, 0.8162]], "relaxed_in": "r²SCAN", "starting_structure": "a calculated one from the Alexandria database"}, "ground_state": {"method": "r²SCAN", "program": "dft", "energy_above_hull_meV_per_atom": 29, "magnetic_order": "ferromagnetic", "kind_of_order_is_decided_in_this_method": false}, "notes_on_the_results": {"notes": ["In this calculation it is a metal. The couplings are from the second of two responses, since the first showed spins that the preliminary run lacked.", "All of one atom's couplings add up to: Ni1 +46.3, Ni2 +49.6 meV. The model fades them out between 12 and 24 Å, and each sum is of the faded ones, though the chief couplings are given whole.", "In the model this order is stable against every small turn, so no spiral, canting or other order lies lower. But the DFT code, with all the couplings that its k-mesh gives and none faded out, warned that the order is unstable. So it is doubtful that the order holds, though the model keeps it.", "In one direction its order has next to no stiffness, since its layers or chains are hardly coupled or since couplings cancel, and a lone layer or chain of such spins never quite orders. So the Monte Carlo's figure is only an estimate: the temperature at which the order spreads across the finite sample that was simulated, or across one of its layers. Whether and where the real crystal orders would depend on its anisotropy and on quantum fluctuations, which are left out.", "The magnons are from linear spin-wave theory without anisotropy, and the stiffness D of ħω = Dq² is 171 meV Å², the geometric mean of three principal values that run from 25 to 450. That is an exchange stiffness A of 0.53 pJ/m. But the long waves depend too much on distant couplings for that to be given as a value. The higher magnons would be broadened by the electrons' spin flips. The model holds these small moments at a fixed size, so its magnons may be far off.", "The response is on a k-mesh of 1,323 points, with a smearing of 0.1 eV.", "Moments this small change their size as they turn, which the model leaves out, so the temperatures may be wrong by a factor of two or more.", "A metal's distant couplings converge slowly. In our test on 142 metals of up to 16 atoms, by the force theorem, a k-mesh 1.5 times as fine, with the couplings faded out by 36 Å, changed the mean-field temperature by a median 1%. It changed those stiffnesses and magnon speeds that we would give as values by a median 3%, and one in ten by over 14%, and it reversed the order's stability against small turns in 9 of the metals.", "The remaining notes are on the crystal's structure and ground state.", "Another structure of this formula, one from Alexandria in space group R-3m, lies 11 meV per atom below the crystal.", "The magnetic order is undecided, since the lowest states are too close to rank with confidence. DFT often gives a metal weak moments that the real one lacks, so this one's may not be real."]}, "run_times": {"this_property": ["r²SCAN single point (4 atoms, 196 k-points, spin-polarised, light settings): 10 s on 4 vCPUs (Intel Xeon).", "r²SCAN single point with exchange couplings (4 atoms, 1,323 k-points, spin-polarised): 7.1 min on 16 vCPUs (Intel Xeon).", "r²SCAN single point with exchange couplings (4 atoms, 1,323 k-points, spin-polarised): 5.7 min on 4 vCPUs (Intel Xeon).", "UppASD, classical Heisenberg Monte Carlo temperature scan with the model's ground state and spin waves (2 spins and 1,469 couplings per cell, supercells of some thousands of spins): 6.2 min on 4 vCPUs (AMD EPYC).", "Together these used 2.7 vCPU-hours."]}}